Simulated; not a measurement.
{"material": "amorphous Ta₀.₈Zr₀.₂O₂.₄ on Si", "family": "amorphous insulators on silicon, germanium and other cubic channels", "design": {"channel": "Si", "host": "Ta", "guest": "Zr", "share": 0.2, "nitrogen": 0}, "what": "one periodic stack of amorphous Ta₀.₈Zr₀.₂O₂.₄ and Si(001), with two interfaces", "formula": "Ta24Zr6O88Si88", "method": "A stack is periodic, with two abrupt interfaces on Si(001), and has no native oxide, interlayer, hydrogen or fixed charge. The insulator has just enough extra anions to take the electrons of the faces' cut bonds. The insulator was melted and quenched between the faces by the learned potential PET-MAD, with every mass set to 25 u, under restraints that keep the channel whole, its back bonds free of anions, the anions apart and the film unpolarised. Then r²SCAN relaxed it for up to about eight steps at one k-point, with the channel's inner planes held, and lined up the two sides by the potentials at their atoms. The insulator's edges are medians over 6 cells of the glass alone, which PET-MAD quenched and r²SCAN relaxed. They are from PBE0 with 1/ε∞ of exact exchange, in one snapshot of PET-MAD's zero-point and 300 K vibrations. The channel's edges are HSE06's at r²SCAN's lattice, with the valence edge raised as spin–orbit coupling raises r²SCAN's. The code is our DFT code, but for the channel's lattice and spin–orbit shift and the glass's ε∞, which are VASP's.", "check_against_measurements": {"summary": "This method failed its check, against internal photoemission from one group on 12 channels and photoemission from seven groups on silicon. Between channels, a change in the insulator's conduction edge over the channel's valence edge was 0.68 eV off (root mean square), where 0.5 was allowed and predicting no change gives 0.70. A change of insulator was 0.69 eV off for electrons, against 0.64, and 0.87 for holes, against 0.92. Without silica, both were about twice as far off as predicting no change. Against internal photoemission, the conduction edges of insulators other than silica lay 0.5 eV too low on silicon, on average, and 0.5 eV too high on germanium. Barriers for holes were 0.7 eV too high on average, and Al₂O₃'s and HfO₂'s on silicon 0.9 to 2.3 eV too high. Nine of the alloy channels weren't compared, SiGe among them. The channel's gap, which the barrier for electrons subtracts, is unchecked, as are the density, the permittivity and the bonds.", "properties": {}}, "caveats": ["The potential feels no long-range field, and it sets where the ions near the interface end up, and so the interface's dipole. Melting eight pairs again in r²SCAN moved their mean barriers by up to 0.7 eV, and the standard errors leave that out.", "A stack has a gap if r²SCAN gives it over 0.3 eV at its one k-point. The others are averaged in, and the mean is unsound if they are the majority.", "By our own rule, a cell is partly crystallised if its cations' strongest Bragg peak is over half a perfect crystal's. Glassy ones have 0.15 to 0.4 of it, and some lie between.", "The hybrid's gaps of these glasses can miss those of real films by about 2 eV either way. Silica's is 9.9 eV against a measured 8.9 (Afanas'ev and Stesmans, 2000)."], "against_photoemission": "This very pair wasn't compared. In the check's Ta₂O₅ on Si, the barrier for holes is 0.53 eV above one group's measured value. This design may miss by another amount.", "this_stack": {"electron_barrier_ev": 0.532, "hole_barrier_ev": 3.914, "r2scan_gap_at_one_k_point_ev": 0.81}, "mean_of_all_stacks": {"electron_barrier_ev": 0.73, "hole_barrier_ev": 3.716, "percent_with_a_gap": 100.0}, "partly_crystallised": false, "strongest_bragg_peak_of_the_cations": 0.372, "mean_atom_of_the_channel_faces": {"bonds_to_insulator_anions": 2.062, "bonds_to_insulator_cations": 0.0, "bonds_along_the_face": 0.0, "share_with_under_four_bonds": 0.0}, "largest_force_left_ev_angstrom": 0.07, "quench_ps": 13.8, "structure_from_learned_potential": {"lattice_angstrom": [[10.88, 0.0, 0.0], [0.0, 10.88, 0.0], [0.0, 0.0, 30.492]], "sites_fractional": [["Si", 0.9678, 0.971, 0.4464], ["Si", 0.2665, 0.2662, 0.4444], ["Si", 0.0248, 0.5219, 0.4493], ["Si", 0.2269, 0.73, 0.4379], ["Si", 0.5046, 0.0074, 0.4518], ["Si", 0.7153, 0.2148, 0.4475], ["Si", 0.4764, 0.4699, 0.4441], ["Si", 0.77, 0.7548, 0.4477], ["Si", 0.1232, 0.376, 0.4025], ["Si", 0.3714, 0.1168, 0.403], ["Si", 0.1128, 0.873, 0.3991], ["Si", 0.3713, 0.6145, 0.3993], ["Si", 0.6233, 0.3664, 0.4022], ["Si", 0.8662, 0.1184, 0.4029], ["Si", 0.6174, 0.8649, 0.4066], ["Si", 0.8774, 0.6184, 0.4023], ["Si", 0.9955, 0.2472, 0.3591], ["Si", 0.2457, 0.9975, 0.3573], ["Si", 0.9941, 0.7447, 0.3554], ["Si", 0.2451, 0.4945, 0.3552], ["Si", 0.4954, 0.2446, 0.3572], ["Si", 0.7419, 0.9926, 0.3584], ["Si", 0.4981, 0.7464, 0.3581], ["Si", 0.7484, 0.4959, 0.3583], ["Si", 0.125, 0.125, 0.3122], ["Si", 0.375, 0.375, 0.3122], ["Si", 0.125, 0.625, 0.3122], ["Si", 0.375, 0.875, 0.3122], ["Si", 0.625, 0.125, 0.3122], ["Si", 0.875, 0.375, 0.3122], ["Si", 0.625, 0.625, 0.3122], ["Si", 0.875, 0.875, 0.3122], ["Si", 0.0, 0.0, 0.2676], ["Si", 0.25, 0.25, 0.2676], ["Si", 0.0, 0.5, 0.2676], ["Si", 0.25, 0.75, 0.2676], ["Si", 0.5, 0.0, 0.2676], ["Si", 0.75, 0.25, 0.2676], ["Si", 0.5, 0.5, 0.2676], ["Si", 0.75, 0.75, 0.2676], ["Si", 0.125, 0.375, 0.223], ["Si", 0.375, 0.125, 0.223], ["Si", 0.125, 0.875, 0.223], ["Si", 0.375, 0.625, 0.223], ["Si", 0.625, 0.375, 0.223], ["Si", 0.875, 0.125, 0.223], ["Si", 0.625, 0.875, 0.223], ["Si", 0.875, 0.625, 0.223], ["Si", 0.0, 0.25, 0.1784], ["Si", 0.25, 0.0, 0.1784], ["Si", 0.0, 0.75, 0.1784], ["Si", 0.25, 0.5, 0.1784], ["Si", 0.5, 0.25, 0.1784], ["Si", 0.75, 0.0, 0.1784], ["Si", 0.5, 0.75, 0.1784], ["Si", 0.75, 0.5, 0.1784], ["Si", 0.125, 0.125, 0.1338], ["Si", 0.375, 0.375, 0.1338], ["Si", 0.125, 0.625, 0.1338], ["Si", 0.375, 0.875, 0.1338], ["Si", 0.625, 0.125, 0.1338], ["Si", 0.875, 0.375, 0.1338], ["Si", 0.625, 0.625, 0.1338], ["Si", 0.875, 0.875, 0.1338], ["Si", 0.0025, 0.9991, 0.0875], ["Si", 0.252, 0.2473, 0.0901], ["Si", 0.0015, 0.499, 0.0915], ["Si", 0.2526, 0.7529, 0.0867], ["Si", 0.5082, 0.9922, 0.0897], ["Si", 0.7475, 0.2521, 0.0899], ["Si", 0.4975, 0.5052, 0.0876], ["Si", 0.7451, 0.7564, 0.0884], ["Si", 0.1264, 0.3732, 0.0475], ["Si", 0.383, 0.122, 0.0491], ["Si", 0.1332, 0.8842, 0.0402], ["Si", 0.3805, 0.6312, 0.0394], ["Si", 0.6249, 0.3805, 0.0448], ["Si", 0.8706, 0.1242, 0.0457], ["Si", 0.6179, 0.8683, 0.0395], ["Si", 0.8765, 0.6272, 0.0495], ["Si", 0.9718, 0.2787, 0.0068], ["Si", 0.284, 0.0011, 0.9968], ["Si", 0.0234, 0.7236, 0.006], ["Si", 0.2279, 0.5117, 0.0017], ["Si", 0.5197, 0.2298, 0.0047], ["Si", 0.726, 0.0255, 0.9995], ["Si", 0.4501, 0.7631, 0.9774], ["Si", 0.7719, 0.4897, 0.0039], ["O", 0.3135, 0.4186, 0.6463], ["O", 0.4301, 0.3117, 0.5717], ["Ta", 0.5813, 0.8249, 0.6144], ["O", 0.6486, 0.9902, 0.6154], ["Zr", 0.6742, 0.6527, 0.9091], ["O", 0.6987, 0.7782, 0.5727], ["O", 0.2717, 0.8369, 0.8102], ["Ta", 0.0111, 0.2705, 0.8979], ["O", 0.7394, 0.6803, 0.4927], ["O", 0.9498, 0.4123, 0.8755], ["O", 0.0477, 0.7843, 0.8409], ["O", 0.4218, 0.5572, 0.5844], ["O", 0.6899, 0.3438, 0.7199], ["O", 0.6878, 0.2402, 0.6056], ["Zr", 0.106, 0.1363, 0.5341], ["O", 0.994, 0.7187, 0.6843], ["O", 0.4906, 0.5069, 0.7006], ["O", 0.4353, 0.9474, 0.7487], ["O", 0.1536, 0.6325, 0.8957], ["Ta", 0.3245, 0.8678, 0.5328], ["Ta", 0.4199, 0.5694, 0.649], ["O", 0.1012, 0.039, 0.7782], ["O", 0.6112, 0.112, 0.459], ["O", 0.3315, 0.5827, 0.8447], ["Ta", 0.9543, 0.5452, 0.6515], ["O", 0.8327, 0.6196, 0.6198], ["Ta", 0.3347, 0.551, 0.9057], ["O", 0.5767, 0.7604, 0.9487], ["O", 0.4757, 0.8776, 0.6664], ["Ta", 0.6956, 0.8235, 0.8215], ["O", 0.4222, 0.1143, 0.883], ["O", 0.259, 0.0989, 0.956], ["O", 0.3001, 0.6877, 0.6621], ["O", 0.0373, 0.551, 0.8119], ["Ta", 0.3248, 0.247, 0.6224], ["O", 0.9536, 0.7057, 0.5443], ["O", 0.4309, 0.1067, 0.6179], ["Ta", 0.8763, 0.531, 0.8283], ["O", 0.876, 0.6383, 0.8855], ["O", 0.7696, 0.4781, 0.5548], ["Zr", 0.1049, 0.5937, 0.5421], ["O", 0.8967, 0.1564, 0.8778], ["O", 0.6611, 0.8216, 0.7589], ["O", 0.8665, 0.8659, 0.4592], ["Ta", 0.3331, 0.2182, 0.9163], ["O", 0.2076, 0.6466, 0.7545], ["Ta", 0.8567, 0.9878, 0.8938], ["O", 0.8142, 0.6892, 0.7983], ["O", 0.8449, 0.9778, 0.8237], ["Zr", 0.8197, 0.7337, 0.7228], ["O", 0.1993, 0.2197, 0.5859], ["O", 0.624, 0.1315, 0.9882], ["O", 0.9074, 0.3781, 0.6643], ["Ta", 0.8635, 0.357, 0.7269], ["O", 0.8723, 0.3826, 0.9916], ["O", 0.7909, 0.0076, 0.9502], ["O", 0.5247, 0.201, 0.7685], ["O", 0.2398, 0.4659, 0.5282], ["O", 0.2278, 0.7299, 0.5504], ["O", 0.3779, 0.3611, 0.462], ["Ta", 0.4026, 0.4508, 0.5385], ["O", 0.7606, 0.8411, 0.8837], ["O", 0.5239, 0.4412, 0.791], ["O", 0.1242, 0.5258, 0.6861], ["Ta", 0.5152, 0.3488, 0.7313], ["O", 0.9053, 0.8985, 0.7383], ["O", 0.9648, 0.7599, 0.9587], ["O", 0.5129, 0.5158, 0.4942], ["O", 0.4477, 0.8379, 0.577], ["Ta", 0.5753, 0.9167, 0.7123], ["O", 0.3266, 0.3638, 0.7405], ["Ta", 0.9322, 0.0325, 0.7725], ["O", 0.5869, 0.2559, 0.85], ["O", 0.0578, 0.5314, 0.6019], ["O", 0.2009, 0.219, 0.4885], ["O", 0.8388, 0.4111, 0.7871], ["O", 0.9907, 0.4852, 0.4989], ["O", 0.5149, 0.5426, 0.9029], ["O", 0.8713, 0.1748, 0.7464], ["Ta", 0.1913, 0.3662, 0.7047], ["O", 0.7298, 0.5506, 0.9583], ["Ta", 0.5912, 0.1384, 0.6397], ["O", 0.1737, 0.2419, 0.8837], ["Ta", 0.0153, 0.7345, 0.8984], ["O", 0.3809, 0.8968, 0.9791], ["O", 0.854, 0.5505, 0.7149], ["Ta", 0.5458, 0.4223, 0.85], ["O", 0.7553, 0.2643, 0.4952], ["O", 0.219, 0.989, 0.5493], ["O", 0.0176, 0.0284, 0.4912], ["O", 0.4452, 0.2703, 0.9605], ["Ta", 0.2684, 0.9589, 0.7711], ["Ta", 0.1662, 0.71, 0.7013], ["O", 0.9571, 0.2211, 0.5588], ["O", 0.2161, 0.2191, 0.6737], ["Ta", 0.7976, 0.6493, 0.552], ["O", 0.0213, 0.2386, 0.9575], ["O", 0.0069, 0.927, 0.9041], ["O", 0.2594, 0.4505, 0.9525], ["O", 0.5954, 0.979, 0.824], ["O", 0.6383, 0.0702, 0.6977], ["O", 0.7044, 0.8115, 0.6801], ["O", 0.1222, 0.6157, 0.9927], ["O", 0.5917, 0.7176, 0.8458], ["O", 0.1291, 0.6335, 0.4625], ["O", 0.3833, 0.3713, 0.8817], ["O", 0.1974, 0.8743, 0.7193], ["Zr", 0.1835, 0.667, 0.82], ["Zr", 0.7996, 0.2996, 0.5557], ["O", 0.7042, 0.4948, 0.8587], ["O", 0.49, 0.2614, 0.6758], ["O", 0.3572, 0.6878, 0.942], ["O", 0.3302, 0.0946, 0.8051], ["O", 0.5619, 0.6606, 0.6374], ["Ta", 0.4972, 0.1192, 0.8217], ["O", 0.0477, 0.3387, 0.7366], ["O", 0.3012, 0.8065, 0.4742], ["O", 0.4496, 0.968, 0.499]]}, "structure_after_r2scan": {"lattice_angstrom": [[10.88, 0.0, 0.0], [0.0, 10.88, 0.0], [0.0, 0.0, 30.492]], "sites_fractional": [["Si", 0.9706, 0.9732, 0.4451], ["Si", 0.2708, 0.2683, 0.4436], ["Si", 0.0265, 0.5254, 0.4484], ["Si", 0.2296, 0.7314, 0.4368], ["Si", 0.5095, 0.0117, 0.4502], ["Si", 0.7189, 0.217, 0.4459], ["Si", 0.4794, 0.473, 0.4431], ["Si", 0.7738, 0.7593, 0.4458], ["Si", 0.1248, 0.3773, 0.403], ["Si", 0.3742, 0.119, 0.4026], ["Si", 0.1156, 0.8748, 0.3988], ["Si", 0.373, 0.6156, 0.3988], ["Si", 0.626, 0.3689, 0.4019], ["Si", 0.8689, 0.1201, 0.4023], ["Si", 0.619, 0.867, 0.4063], ["Si", 0.8794, 0.6206, 0.4017], ["Si", 0.9973, 0.2485, 0.3586], ["Si", 0.2477, 0.9991, 0.3569], ["Si", 0.9965, 0.7467, 0.355], ["Si", 0.246, 0.4953, 0.355], ["Si", 0.4972, 0.2467, 0.3568], ["Si", 0.7435, 0.9939, 0.3579], ["Si", 0.4996, 0.7479, 0.3576], ["Si", 0.7502, 0.4977, 0.3577], ["Si", 0.125, 0.125, 0.3122], ["Si", 0.375, 0.375, 0.3122], ["Si", 0.125, 0.625, 0.3122], ["Si", 0.375, 0.875, 0.3122], ["Si", 0.625, 0.125, 0.3122], ["Si", 0.875, 0.375, 0.3122], ["Si", 0.625, 0.625, 0.3122], ["Si", 0.875, 0.875, 0.3122], ["Si", 0.0, 0.0, 0.2676], ["Si", 0.25, 0.25, 0.2676], ["Si", 0.0, 0.5, 0.2676], ["Si", 0.25, 0.75, 0.2676], ["Si", 0.5, 0.0, 0.2676], ["Si", 0.75, 0.25, 0.2676], ["Si", 0.5, 0.5, 0.2676], ["Si", 0.75, 0.75, 0.2676], ["Si", 0.125, 0.375, 0.223], ["Si", 0.375, 0.125, 0.223], ["Si", 0.125, 0.875, 0.223], ["Si", 0.375, 0.625, 0.223], ["Si", 0.625, 0.375, 0.223], ["Si", 0.875, 0.125, 0.223], ["Si", 0.625, 0.875, 0.223], ["Si", 0.875, 0.625, 0.223], ["Si", 0.0, 0.25, 0.1784], ["Si", 0.25, 0.0, 0.1784], ["Si", 0.0, 0.75, 0.1784], ["Si", 0.25, 0.5, 0.1784], ["Si", 0.5, 0.25, 0.1784], ["Si", 0.75, 0.0, 0.1784], ["Si", 0.5, 0.75, 0.1784], ["Si", 0.75, 0.5, 0.1784], ["Si", 0.125, 0.125, 0.1338], ["Si", 0.375, 0.375, 0.1338], ["Si", 0.125, 0.625, 0.1338], ["Si", 0.375, 0.875, 0.1338], ["Si", 0.625, 0.125, 0.1338], ["Si", 0.875, 0.375, 0.1338], ["Si", 0.625, 0.625, 0.1338], ["Si", 0.875, 0.875, 0.1338], ["Si", 0.0029, 0.9995, 0.0875], ["Si", 0.2512, 0.2482, 0.0904], ["Si", 0.0008, 0.4996, 0.0915], ["Si", 0.2526, 0.7535, 0.0868], ["Si", 0.5079, 0.9932, 0.0895], ["Si", 0.7474, 0.2529, 0.0899], ["Si", 0.497, 0.5055, 0.0881], ["Si", 0.744, 0.7573, 0.0881], ["Si", 0.1258, 0.3731, 0.0473], ["Si", 0.3828, 0.1246, 0.0494], ["Si", 0.1346, 0.8865, 0.0396], ["Si", 0.3807, 0.6317, 0.04], ["Si", 0.6254, 0.3828, 0.0448], ["Si", 0.8717, 0.1257, 0.0456], ["Si", 0.6177, 0.8698, 0.0377], ["Si", 0.8767, 0.6295, 0.0495], ["Si", 0.97, 0.281, 0.007], ["Si", 0.2875, 0.0038, 0.9967], ["Si", 0.0252, 0.7248, 0.0064], ["Si", 0.2284, 0.5148, 0.0037], ["Si", 0.5216, 0.2309, 0.0057], ["Si", 0.7272, 0.0297, 0.9999], ["Si", 0.4634, 0.7712, 0.9829], ["Si", 0.7732, 0.4922, 0.0043], ["O", 0.3183, 0.4181, 0.645], ["O", 0.4344, 0.3144, 0.571], ["Ta", 0.5887, 0.8271, 0.6127], ["O", 0.6584, 0.9915, 0.614], ["Zr", 0.6773, 0.6583, 0.91], ["O", 0.7079, 0.7802, 0.5719], ["O", 0.2835, 0.8365, 0.8092], ["Ta", 0.0136, 0.2745, 0.8979], ["O", 0.7436, 0.684, 0.4912], ["O", 0.9448, 0.4135, 0.8751], ["O", 0.0625, 0.7877, 0.8422], ["O", 0.4211, 0.5574, 0.5821], ["O", 0.6986, 0.3452, 0.7189], ["O", 0.6974, 0.2422, 0.6041], ["Zr", 0.111, 0.1366, 0.5327], ["O", 0.0014, 0.7202, 0.6833], ["O", 0.4994, 0.506, 0.6969], ["O", 0.4402, 0.9502, 0.7468], ["O", 0.1641, 0.6333, 0.8963], ["Ta", 0.3312, 0.87, 0.5309], ["Ta", 0.4248, 0.5705, 0.6461], ["O", 0.1071, 0.0373, 0.7787], ["O", 0.615, 0.1159, 0.4596], ["O", 0.3455, 0.5817, 0.8453], ["Ta", 0.9614, 0.5505, 0.6507], ["O", 0.8396, 0.6205, 0.6186], ["Ta", 0.3402, 0.5576, 0.9091], ["O", 0.5815, 0.765, 0.9484], ["O", 0.4841, 0.8815, 0.6648], ["Ta", 0.6993, 0.83, 0.8213], ["O", 0.4286, 0.1237, 0.8828], ["O", 0.2623, 0.1009, 0.9552], ["O", 0.309, 0.6882, 0.663], ["O", 0.0423, 0.5577, 0.8139], ["Ta", 0.3326, 0.2453, 0.6214], ["O", 0.9598, 0.7106, 0.5438], ["O", 0.441, 0.1075, 0.6154], ["Ta", 0.88, 0.5347, 0.8289], ["O", 0.8849, 0.6427, 0.8853], ["O", 0.7723, 0.4817, 0.554], ["Zr", 0.1101, 0.597, 0.5404], ["O", 0.9099, 0.1541, 0.8753], ["O", 0.6679, 0.8271, 0.7581], ["O", 0.8697, 0.8688, 0.4591], ["Ta", 0.3372, 0.2247, 0.917], ["O", 0.2087, 0.6478, 0.7552], ["Ta", 0.8612, 0.9905, 0.8943], ["O", 0.8175, 0.6932, 0.7989], ["O", 0.8514, 0.9778, 0.8227], ["Zr", 0.8244, 0.7369, 0.7227], ["O", 0.2073, 0.2148, 0.5854], ["O", 0.6239, 0.1335, 0.9872], ["O", 0.9163, 0.3828, 0.6644], ["Ta", 0.8734, 0.3596, 0.7268], ["O", 0.8719, 0.3848, 0.9908], ["O", 0.7939, 0.0117, 0.9501], ["O", 0.5294, 0.2055, 0.7672], ["O", 0.2389, 0.4627, 0.5278], ["O", 0.2357, 0.7291, 0.5481], ["O", 0.3816, 0.3639, 0.4623], ["Ta", 0.403, 0.4495, 0.5359], ["O", 0.7654, 0.8443, 0.8828], ["O", 0.5285, 0.4493, 0.787], ["O", 0.1324, 0.5284, 0.6857], ["Ta", 0.5246, 0.3526, 0.7296], ["O", 0.9117, 0.9014, 0.7368], ["O", 0.9664, 0.7616, 0.9589], ["O", 0.5149, 0.5207, 0.4931], ["O", 0.4564, 0.8398, 0.5751], ["Ta", 0.5819, 0.9208, 0.7112], ["O", 0.334, 0.365, 0.7387], ["Ta", 0.9385, 0.0339, 0.7719], ["O", 0.5842, 0.2733, 0.8473], ["O", 0.0659, 0.5383, 0.6015], ["O", 0.2088, 0.2189, 0.4882], ["O", 0.8483, 0.4161, 0.786], ["O", 0.9902, 0.4908, 0.4985], ["O", 0.5207, 0.5486, 0.9036], ["O", 0.8803, 0.1785, 0.746], ["Ta", 0.1996, 0.367, 0.7031], ["O", 0.7325, 0.5549, 0.9584], ["Ta", 0.6006, 0.1402, 0.6379], ["O", 0.1773, 0.2519, 0.8848], ["Ta", 0.024, 0.7361, 0.8994], ["O", 0.383, 0.9002, 0.9784], ["O", 0.8625, 0.5542, 0.7149], ["Ta", 0.5405, 0.4395, 0.8476], ["O", 0.7626, 0.2692, 0.4933], ["O", 0.2223, 0.9873, 0.5477], ["O", 0.0206, 0.0323, 0.4899], ["O", 0.447, 0.2752, 0.9616], ["Ta", 0.2753, 0.9601, 0.7709], ["Ta", 0.1725, 0.7108, 0.7015], ["O", 0.9658, 0.2284, 0.5574], ["O", 0.224, 0.2185, 0.673], ["Ta", 0.8041, 0.6515, 0.5494], ["O", 0.0185, 0.2398, 0.9573], ["O", 0.0095, 0.9259, 0.9045], ["O", 0.2654, 0.454, 0.9544], ["O", 0.6023, 0.988, 0.824], ["O", 0.6471, 0.0726, 0.6961], ["O", 0.7096, 0.8124, 0.6794], ["O", 0.1225, 0.6165, 0.9917], ["O", 0.5935, 0.7258, 0.8453], ["O", 0.1318, 0.6359, 0.4623], ["O", 0.3883, 0.3772, 0.8831], ["O", 0.205, 0.875, 0.7192], ["Zr", 0.195, 0.6674, 0.8213], ["Zr", 0.8074, 0.3039, 0.5535], ["O", 0.7035, 0.505, 0.856], ["O", 0.4976, 0.261, 0.6743], ["O", 0.3676, 0.6899, 0.945], ["O", 0.3379, 0.0964, 0.8048], ["O", 0.5662, 0.6626, 0.6348], ["Ta", 0.5028, 0.1281, 0.8217], ["O", 0.0566, 0.341, 0.7362], ["O", 0.3057, 0.8087, 0.4725], ["O", 0.4532, 0.9714, 0.4975]]}, "definitions": "The barrier for holes is the channel's valence edge less the insulator's, and that for electrons is the insulator's conduction edge less the channel's. By our own rule, the glass's valence edge passes over one filled level for every 20 anions, which in oxides usually puts it 0.2 to 0.7 eV under the highest, and with nitrogen can put it further. Its conduction edge passes over up to as many empty levels that are spread over fewer than ten atoms.", "run_times": ["r²SCAN and HSE06 on the channel's crystal in our DFT code (8 atoms): 26 s on 16 vCPUs (Intel Xeon).", "melt, quench and vibrations of the glass with PET-MAD, 6 runs (102 atoms): 1,715 to 2,335 s each on 4 vCPUs (AMD EPYC).", "r²SCAN relaxation of the glass in our DFT code, 6 runs (102 atoms): 155 to 706 s each on 16 vCPUs (AMD EPYC, Intel Xeon).", "levels of the glass in our DFT code, once with HSE06 and twice with dielectric-dependent PBE0, 6 runs (102 atoms): 249 to 494 s each on 16 vCPUs (AMD EPYC, Intel Xeon).", "melt and quench of the insulator on the channel with PET-MAD, 10 runs (206 atoms): 583 to 1,269 s each on 16 vCPUs (AMD EPYC, Intel Xeon).", "r²SCAN relaxation of the stack in our DFT code, 10 runs (206 atoms): 92 to 296 s each on 16 vCPUs (AMD EPYC, Intel Xeon)."]}